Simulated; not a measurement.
{"formula": "Pd2Ge", "space_group": "P-62m", "property": "dilute substitutional solute", "of": {"solute": "P"}, "method": {"name": "r²SCAN supercell, relaxed in a fixed cell and corrected for its strain", "program": "dft", "known_error": "In pure non-magnetic metals, plain r²SCAN missed 22 measured heats of solution by 0.13 eV on average and up to 0.5, 32 changes of volume by 0.6 Å³ and up to 3.8, with transition metals' the worst, and 18 bindings with a vacancy by 0.07 eV and up to 0.2, and all three heats at saturation were 0.3 to 0.7 eV too high; no compound was checked."}, "notes": ["One atom of P took the place of one of Ge or Pd in a supercell of 54 atoms that repeats every 9.7 Å, and the atoms were relaxed in the fixed cell. Each of four unlike sites was calculated.", "An element's sites are numbered in the order in which the structure lists them."], "caution": "The crystal's structure or ground state is in some doubt; see the notes after the results.", "structure": {"cell": {"a": 6.671, "c": 3.514}, "sites": [["Pd", "3f", 0.3931, 0, 0], ["Pd", "3g", 0.733, 0, 0.5], ["Ge", "1a", 0, 0, 0], ["Ge", "2d", "1/3", "2/3", 0.5]], "relaxed_in": "r²SCAN", "starting_structure": "a calculated one from the Materials Project"}, "values": {"replaces": "Ge", "site": ["Ge", "1a", 0, 0, 0], "heat_of_solution_from_its_element_eV": -1.32, "chemical_potential_of_the_replaced_atom_for_that_heat_from_its_element_eV": -1.15, "heat_of_solution_at_saturation_eV": -0.18, "change_of_volume_Å3_per_solute_atom": -3.5}, "ground_state": {"method": "r²SCAN", "program": "dft", "energy_above_hull_meV_per_atom": 0, "magnetic_order": "none"}, "notes_on_the_results": {"notes": ["Its heat of solution on Ge1 is −1.32 eV, counted from black P (space group Cmce; measured enthalpies usually start from red P or else from white P, which lies higher), so dissolving it gives off heat. That is for the growth of the host that favours the solute most, with a chemical potential, counted from the element at 0 K, of −1.15 eV for Ge, in equilibrium with solid Pd₂₁Ge₈ from the Materials Project. The heat would be −1.05 eV on Ge2, 1.35 eV on Pd1 and 1.88 eV on Pd2, in the growth that favours each. So those differences needn't be site preferences. The P prefers the site of Ge1 to that of Pd1 by 3.19 eV where the host is grown poorest in Ge, and the site of Ge1 to that of Pd1 by 1.62 eV where it is poorest in Pd. At saturation the heat on Ge1 is −0.18 eV, with chemical potentials, counted from the elements at 0 K, of −0.48 eV for P and −0.49 eV for Ge, in equilibrium with solid Pd₆Ge₂P (structure by analogy). That heat depends on how stable solid Pd₆Ge₂P really is, for which only a predicted structure was used. With little or no cost even then, it may dissolve far beyond the dilute limit, or form a compound that isn't listed.", "With the P on Ge1, relaxing moves the nearest atoms: 9 Pd by 0.05 Å inwards on average. The P stays on the site, and as nearest neighbours has 9 Pd at 2.42 to 2.62 Å. By the cell's stress and the host's bulk modulus, each atom of P would shrink the crystal by 3.5 Å³, or 23% of a mean atom's volume. This state has no moments, and no run started with one on the solute.", "On Ge2 the P would change the volume by −2.4 Å³, and has 9 Pd at 2.36 to 2.80 Å. On Pd1 it would change the volume by +6.3 Å³, ends 0.52 Å off the site, and has 4 Pd at 2.50 Å and 1 Ge at 2.50 Å. On Pd2 it would change the volume by +5.6 Å³, and has 4 Ge at 2.42 to 2.87 Å and 6 Pd at 2.48 to 3.06 Å.", "No site between the atoms was calculated. Each cell was relaxed again after the P had been pushed 0.3 Å off its place, so that no symmetry could hold it. That gained no more than 0.02 eV. A lower form may still have been missed. Zero-point motion and the entropy of vibrations are left out.", "The remaining notes are on the crystal's structure and ground state.", "Learned potentials relaxed some other structures of this formula and put them higher, and DFT didn't calculate them, so one may still be lower."]}, "run_times": {"this_property": ["Choice of a supercell: 2 s on 16 vCPUs (AMD EPYC).", "r²SCAN single point (9 atoms, 1,050 k-points): 47 s on 16 vCPUs (AMD EPYC).", "r²SCAN single point, 10 runs: from 36 s (9 atoms, 1,050 k-points) to 3.1 min (54 atoms, 175 k-points) on 16 vCPUs (AMD EPYC), summing to 16 min.", "r²SCAN relaxation in a fixed cell, 12 runs (54 atoms, 3×3×3 k-mesh): from 34 s (4 steps) to 2.4 min (7 steps) on 16 vCPUs (AMD EPYC), summing to 15 min.", "Together these used 8.4 vCPU-hours.", "Its runs, timed or not, include those on the perfect crystal, but not any shared ones behind its elements' energies and its competing phases."]}}